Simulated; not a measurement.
{"material": "Mo(110) on PbWO₄(001) (scheelite structure)", "family": "metal films on oxides and halides", "design": {"metal": "Mo(110)", "substrate": "PbWO4(001)"}, "interface": "Mo(110) on PbWO₄(001) (scheelite structure)", "metal_structure": "bcc", "model": "A clean film on a clean face, at 0 K. It is strained to a common cell with at least six of its atoms to a layer, and never to a smaller one or a multiple of that, even where the two lattices match, so it usually meets the face at many different sites. The work of adhesion is the work to part them, or twice the metal's surface energy if that is less. The contact angle follows from it by the Young–Dupré equation.", "method": "r²SCAN+rVV10 with PAW at 450 eV, in the DFT code. The learned potential PET-MAD searched for the face's reconstruction and the film's placing, and DFT relaxed the lowest that it found, with the ceramic's lower half held and the film's outer layers rigid. There is no dipole correction. Each material's crystal and surface energy, and an insulator's band edges, were calculated once beforehand, and aren't among this design's timed runs.", "check_against_measurements": {"summary": "The work of adhesion was compared with published wetting, mostly read at second hand (Harding 1970, Ogino 1973, Li 1992, Gladkikh 2015, and others). Nearly all is of liquid drops, whose works were divided by 0.78, the median ratio of the liquids' measured tensions to the calculated surface energies. On 46 pairs, changes were 0.73 J/m² off, against 0.84 for predicting none, but changes of substrate alone were no better than predicting none, and Fe, Co and Ni on silica came out about 1 J/m² too low. So the least change is supported only for a change of metal. A single contact angle, fitted to all pairs, does better, at 0.60. Pairs that reacted in the laboratory were left out, though some are allowed here, such as Ti on MgO. The angle was not scored, and the height and the barrier are unchecked. Three pairs that were found later, on Y₂O₃ and BaTiO₃, were missed by 0.4 to 0.6 J/m², and leave those figures nearly as they are. Only 16 of the listed crystals were compared, so the rest are unchecked, as are films of Sb, Bi and compounds.", "properties": {"work of adhesion": {"bar": "missed, with an error in a change of 0.73 J/m² where at most 0.45 was allowed, and 73% of signs right where 80% were needed", "least_change_taken_as_resolved": "0.8 J/m²"}}, "failed": {"a work of adhesion's change between two substrates": "an error in a change of 0.68 J/m², against a bar of 0.45 and 0.60 for predicting no change"}}, "known_limit": "The work to part is the strained film's, while the metal's surface energy is the unstrained one. The contact angle, the cap on the work of adhesion and any interface energy therefore mix the two, and may be biased where the strain changes the film's area by over 5%, as it does in this cell. The size of that bias wasn't calculated.", "warnings": ["There is no Hubbard U, and no spin unless the metal is a magnet, so electrons that pass to the oxide's cations are poorly described.", "There is no spin–orbit coupling, which weakens the bonds of metallic bismuth, and lowers the conduction edge of a compound of lead or bismuth."], "caution": "Some of these results are doubtful; see the notes after them.", "work_of_adhesion_J_per_m2": 1.5, "work_to_part_J_per_m2": 1.5, "work_to_part_before_sides_relax_J_per_m2": 2.39, "work_to_part_by_PET_MAD_J_per_m2": 0.97, "given_back_as_sides_relax_J_per_m2": {"film": 0.17, "ceramic": 0.72}, "contact_angle_degrees": 124, "metal_surface_energy_J_per_m2": 3.37, "ceramic_surface_energy_mean_of_both_faces_J_per_m2": 0.52, "first_layer_above_highest_ceramic_atom_angstrom": 1.72, "first_layer_to_nearest_ceramic_atom": {"Mo–O": {"least_angstrom": 2.16, "mean_angstrom": 2.39, "film_atoms": 9, "film_atoms_near_the_least": 7, "near_means_within_angstrom": 0.35}, "Mo–Pb": {"least_angstrom": 2.86, "mean_angstrom": 3.52, "film_atoms": 9, "film_atoms_near_the_least": 2, "near_means_within_angstrom": 0.35}, "Mo–W": {"least_angstrom": 3.05, "mean_angstrom": 3.67, "film_atoms": 9, "film_atoms_near_the_least": 4, "near_means_within_angstrom": 0.35}}, "in_the_top_angstrom_of_a_cell_of_the_bare_face": "2 O and 1 Pb", "area_angstrom2": 59.5, "film_principal_strains": [0.0014, -0.0559], "angle_as_laid_between_film_shortest_in_plane_bond_and_face_shortest_repeat_degrees": 26.6, "k_mesh": [3, 3, 1], "electron_barrier_with_HSE06_edges_eV": 1.13, "ceramic_HSE06_gap_on_its_mesh_eV": 4.36, "barrier_range_over_the_middle_atoms_eV": 0.4, "barrier_definition": "The bulk's HSE06 conduction edge, lined up on the electrostatic potential at the slab's middle atoms, less the slab's r²SCAN+rVV10 Fermi level. The range is the span of those atoms' line-ups. That span is between single sites of a thin, relaxed slab, and isn't the mean's error. In 173 test designs the innermost atoms alone moved the mean by at most about 0.25 eV.", "bulk_HSE06_and_r2SCAN_edges_seconds_on_16_CPUs": 376, "crystals": ["PbWO₄ is indexed in I41/a, with a = 5.452 Å, c = 11.933 Å, as DFT relaxed it. It started from the Crystallography Open Database's entry 9009813, which PET-MAD relaxed first."], "structure_relaxed_by_PET_MAD": {"cell_angstrom": [[5.452, 5.452, 0.0], [-5.452, 5.452, 0.0], [0.0, 0.0, 30.626]], "elements": ["O", "O", "O", "O", "Pb", "Pb", "W", "W", "O", "O", "O", "O", "O", "O", "O", "O", "Pb", "Pb", "W", "W", "O", "O", "O", "O", "O", "O", "O", "O", "Pb", "Pb", "W", "W", "O", "O", "O", "O", "O", "O", "O", "O", "Pb", "Pb", "W", "W", "O", "O", "O", "O", "Mo", "Mo", "Mo", "Mo", "Mo", "Mo", "Mo", "Mo", "Mo", "Mo", "Mo", "Mo", "Mo", "Mo", "Mo", "Mo", "Mo", "Mo", "Mo", "Mo", "Mo", "Mo", "Mo", "Mo", "Mo", "Mo", "Mo", "Mo", "Mo", "Mo", "Mo", "Mo", "Mo", "Mo", "Mo", "Mo"], "positions_angstrom": [[0.745, 4.11, 5.5], [0.745, 9.562, 5.5], [-0.926, 7.258, 5.535], [-0.926, 1.806, 5.535], [-2.641, 5.586, 6.462], [2.811, 5.586, 6.462], [0.048, 2.879, 6.525], [0.048, 8.331, 6.525], [1.441, 1.945, 7.264], [1.441, 7.398, 7.264], [-1.116, 9.194, 7.633], [-1.116, 3.741, 7.633], [-1.188, 6.348, 8.341], [4.264, 6.348, 8.341], [1.381, 4.74, 8.387], [-4.071, 4.74, 8.387], [-2.675, 8.217, 9.351], [-2.675, 2.765, 9.351], [-5.432, 5.448, 9.331], [0.021, 5.448, 9.331], [0.785, 1.264, 10.332], [0.785, 6.716, 10.332], [-0.785, 9.641, 10.332], [-0.785, 4.189, 10.332], [-1.92, 6.755, 11.542], [3.524, 6.746, 11.334], [1.878, 4.18, 11.365], [-3.47, 4.279, 11.613], [0.018, 2.749, 12.244], [0.076, 8.243, 12.334], [-2.583, 5.478, 12.57], [2.753, 5.45, 12.286], [-3.694, 6.317, 13.753], [1.581, 6.267, 13.357], [4.035, 4.673, 13.232], [-1.197, 4.684, 13.368], [-1.342, 7.364, 14.583], [-1.299, 2.049, 14.868], [1.51, 3.459, 14.349], [1.715, 9.077, 14.659], [-0.24, -0.364, 15.649], [0.326, 5.469, 15.308], [2.472, 2.234, 15.222], [-2.521, 2.945, 15.78], [-3.855, 6.51, 16.44], [1.866, 7.084, 16.631], [2.899, 3.299, 16.67], [-1.692, 4.506, 16.476], [2.517, 10.763, 18.091], [1.293, 8.411, 18.332], [5.571, 11.389, 18.523], [0.673, 12.594, 18.341], [-0.482, 10.247, 18.563], [3.802, 13.224, 18.408], [4.362, 8.937, 18.332], [-2.328, 12.008, 18.314], [1.959, 15.047, 18.377], [4.027, 11.067, 20.566], [2.823, 8.682, 20.547], [1.613, 6.257, 20.614], [2.223, 12.883, 20.552], [1.02, 10.507, 20.61], [-0.199, 8.069, 20.637], [0.397, 14.699, 20.614], [-0.809, 12.333, 20.66], [-2.039, 9.892, 20.635], [2.522, 10.794, 22.903], [1.31, 8.37, 22.903], [5.551, 11.399, 22.903], [0.705, 12.611, 22.903], [-0.507, 10.188, 22.903], [3.734, 13.217, 22.903], [4.34, 8.976, 22.903], [-2.324, 12.005, 22.903], [1.916, 15.034, 22.903], [4.037, 11.096, 25.126], [2.825, 8.673, 25.126], [1.613, 6.25, 25.126], [2.219, 12.914, 25.126], [1.008, 10.491, 25.126], [-0.204, 8.067, 25.126], [0.402, 14.731, 25.126], [-0.81, 12.308, 25.126], [-2.022, 9.885, 25.126]]}, "structure_relaxed_by_DFT": {"cell_angstrom": [[5.452, 5.452, 0.0], [-5.452, 5.452, 0.0], [0.0, 0.0, 30.626]], "elements": ["O", "O", "O", "O", "Pb", "Pb", "W", "W", "O", "O", "O", "O", "O", "O", "O", "O", "Pb", "Pb", "W", "W", "O", "O", "O", "O", "O", "O", "O", "O", "Pb", "Pb", "W", "W", "O", "O", "O", "O", "O", "O", "O", "O", "Pb", "Pb", "W", "W", "O", "O", "O", "O", "Mo", "Mo", "Mo", "Mo", "Mo", "Mo", "Mo", "Mo", "Mo", "Mo", "Mo", "Mo", "Mo", "Mo", "Mo", "Mo", "Mo", "Mo", "Mo", "Mo", "Mo", "Mo", "Mo", "Mo", "Mo", "Mo", "Mo", "Mo", "Mo", "Mo", "Mo", "Mo", "Mo", "Mo", "Mo", "Mo"], "positions_angstrom": [[0.745, 4.11, 5.5], [0.745, 9.562, 5.5], [-0.926, 7.258, 5.535], [-0.926, 1.806, 5.535], [-2.641, 5.586, 6.462], [2.811, 5.586, 6.462], [0.048, 2.879, 6.525], [0.048, 8.331, 6.525], [1.441, 1.945, 7.264], [1.441, 7.398, 7.264], [-1.116, 9.194, 7.633], [-1.116, 3.741, 7.633], [-1.188, 6.348, 8.341], [4.264, 6.348, 8.341], [1.381, 4.74, 8.387], [-4.071, 4.74, 8.387], [-2.675, 8.217, 9.351], [-2.675, 2.765, 9.351], [-5.432, 5.448, 9.331], [0.021, 5.448, 9.331], [0.785, 1.264, 10.332], [0.785, 6.716, 10.332], [-0.785, 9.641, 10.332], [-0.785, 4.189, 10.332], [-1.89, 6.725, 11.404], [3.535, 6.709, 11.238], [1.855, 4.173, 11.3], [-3.491, 4.277, 11.479], [-0.002, 2.736, 12.327], [0.098, 8.214, 12.432], [-2.594, 5.471, 12.442], [2.747, 5.438, 12.223], [-3.728, 6.345, 13.582], [1.616, 6.292, 13.299], [4.027, 4.663, 13.172], [-1.254, 4.655, 13.277], [-1.351, 7.338, 14.398], [-1.276, 2.082, 14.699], [1.501, 3.476, 14.234], [1.677, 9.096, 14.44], [-0.282, -0.343, 15.574], [0.381, 5.45, 15.42], [2.473, 2.219, 15.061], [-2.529, 3.002, 15.554], [-3.842, 6.498, 16.278], [1.914, 7.144, 16.436], [2.926, 3.279, 16.503], [-1.729, 4.532, 16.304], [2.528, 10.794, 17.953], [1.324, 8.434, 18.17], [5.594, 11.423, 18.394], [0.718, 12.64, 18.232], [-0.491, 10.241, 18.405], [3.796, 13.238, 18.255], [4.354, 8.974, 18.201], [-2.312, 12.033, 18.152], [1.968, 15.068, 18.221], [4.054, 11.119, 20.447], [2.846, 8.706, 20.402], [1.643, 6.275, 20.472], [2.237, 12.933, 20.432], [1.037, 10.527, 20.478], [-0.173, 8.088, 20.525], [0.418, 14.742, 20.502], [-0.794, 12.346, 20.514], [-2.009, 9.899, 20.496], [2.543, 10.819, 22.762], [1.331, 8.396, 22.762], [5.572, 11.425, 22.762], [0.725, 12.636, 22.762], [-0.486, 10.213, 22.762], [3.754, 13.242, 22.762], [4.36, 9.001, 22.762], [-2.304, 12.03, 22.762], [1.937, 15.06, 22.762], [4.057, 11.122, 24.984], [2.846, 8.698, 24.984], [1.634, 6.275, 24.984], [2.24, 12.939, 24.984], [1.028, 10.516, 24.984], [-0.183, 8.093, 24.984], [0.422, 14.757, 24.984], [-0.789, 12.333, 24.984], [-2.001, 9.91, 24.984]]}, "notes_on_the_results": {"warnings": ["The ceramic's top, from which the height is taken, is at its highest O, and 0.30 Å above the bare face's. Of the atoms in its outer 1 Å, 4 of 4 O have risen by 0.11 to 0.31 Å, 2 of 2 Pb have risen by 0.16 to 0.33 Å and 1 of 1 W has risen by 0.40 Å.", "The ceramic itself would cleave for less than the work of adhesion, at 1.04 J/m²."]}, "run_times": ["search of a film's placings with PET-MAD (84 atoms): 111 s on 16 vCPUs (AMD EPYC).", "r²SCAN+rVV10 relaxation of a slab, 5 runs (36 to 84 atoms): 26 to 316 s each on 16 vCPUs (AMD EPYC, Intel Xeon).", "r²SCAN+rVV10 levels of a slab (84 atoms): 45 s on 16 vCPUs (AMD EPYC)."]}